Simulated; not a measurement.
{"formula": "Tl2PbZnBr6", "space_group": "P1", "property": "orbital make-up of the electronic states", "method": {"name": "r²SCAN+rVV10, with Löwdin's projections of the states", "program": "our DFT code", "known_error": "In our tests on 61 crystals, our DFT code and VASP agreed within 0.05 eV on a centre and 1 point on a share nine times in ten, but another choice of orbitals often changes a share by 10 to 60% of itself, and typically moves a centre by 0.1 eV, or by 0.3 for an early metal's d and 0.7 for a metal's p."}, "notes": ["Our DFT code projects the states on free atoms' orbitals, made orthogonal by Löwdin's method, and our own script averages over energy, so counts and shares are approximate.", "A shell's centre is the mean energy of the middle 80% of its filled states, over all its element's atoms, and its marks are the means around their 10% and 90% points. Its count includes its share of the bonds, so a formally empty shell has one too.", "In our tests against measurement (in arXiv:1505.05245 and arXiv:2007.11150), r²SCAN put the d states of Zn and Cd 1.6 to 3.2 eV too high.", "Energies are from the valence-band top, and states are counted down to −17 eV. A shell may have gaps between its marks, so its centre is a mean and needn't be a level. Weight in a distant band can pull a mark far out, and the centre too.", "The shares of the highest filled and the lowest empty state are means over any states that are degenerate with them. Those within 0.3 eV can differ, since a flatter band nearby can outweigh that state.", "The rest of the states lies in shells that aren't named, such as most elements' outer s, or in no orbital, as between the atoms. Most metals' empty p shells aren't projected on, so their neighbours' counts and shares take in part of that weight.", "These states are calculated without spin–orbit coupling, which would split Br 4p, Pb 6p and Tl 6p.", "The remaining notes are on the crystal's structure and ground state.", "Without spin–orbit coupling, the gap in r²SCAN+rVV10 of a halide of Tl or Pb is typically about 10% too narrow.", "With spin–orbit coupling a gap in r²SCAN+rVV10 is usually too narrow, so it needn't be nearer the real one than the gap without."], "caution": "The crystal's structure or ground state is in some doubt; see the notes after the results.", "values": {"filled_shells": {"Tl 6s": {"electrons_per_atom": 2.0, "centre_eV": -3.31, "lower_mark_eV": -4.5, "upper_mark_eV": -0.3}, "Tl 6p": {"electrons_per_atom": 0.8, "centre_eV": null, "lower_mark_eV": null, "upper_mark_eV": -0.9}, "Pb 6s": {"electrons_per_atom": 2.0, "centre_eV": -6.3, "lower_mark_eV": -7.8, "upper_mark_eV": -0.5}, "Pb 6p": {"electrons_per_atom": 1.4, "centre_eV": null, "lower_mark_eV": null, "upper_mark_eV": -1.0}, "Zn 3d": {"electrons_per_atom": 10.0, "centre_eV": -5.9, "lower_mark_eV": -6.0, "upper_mark_eV": -5.2}, "Br 4p": {"electrons_per_atom": 5.5, "centre_eV": -1.54, "lower_mark_eV": -3.6, "upper_mark_eV": -0.4}}, "shares_within_0.3_eV_of_the_valence_band_top_percent": {"Br 4p": 77, "Tl 6s": 13, "Pb 6s": 6, "Pb 6p": 2, "Tl 6p": 1, "the rest": 1}, "shares_within_0.3_eV_of_the_conduction_band_bottom_percent": {"Pb 6p": 36, "Tl 6p": 25, "Br 4p": 12, "the rest": 25}, "shares_of_the_highest_filled_state_percent": {"Br 4p": 80, "Pb 6s": 12, "Tl 6s": 3, "Pb 6p": 2, "Zn 3d": 1, "the rest": 1}, "shares_of_the_lowest_empty_state_percent": {"Tl 6p": 34, "Pb 6p": 31, "Br 4p": 10, "the rest": 24}}, "structure": {"cell": {"a": 6.843, "b": 7.758, "c": 8.189, "alpha": 106.3, "beta": 101.97, "gamma": 116.72}, "sites": [["Tl", "1a", 0, 0, 0], ["Tl", "1a", 0.1788, 0.4967, 0.6367], ["Pb", "1a", 0.6266, 0.7897, 0.3635], ["Zn", "1a", 0.6699, 0.2553, 0.9937], ["Br", "1a", 0.0583, 0.4882, 0.2323], ["Br", "1a", 0.1049, 1.0394, 0.4188], ["Br", "1a", 0.458, 0.9469, 0.0485], ["Br", "1a", 0.4658, 0.4356, 0.9831], ["Br", "1a", 0.7005, 0.5842, 0.5803], ["Br", "1a", 0.7279, 0.1508, 0.7096]], "relaxed_in": "r²SCAN+rVV10", "starting_structure": "a calculated one from the Alexandria database"}, "ground_state": {"method": "r²SCAN+rVV10", "program": "our DFT code", "energy_above_hull_meV_per_atom": 58, "magnetic_order": "none"}, "notes_on_the_results": {"notes": ["Part of Tl 6p lies far down, among the s bands, which pull its lower mark down to −14.0 eV, and can pull its centre too, which comes out at −3.88 eV, so neither is given as a value.", "Part of Pb 6p lies far down, among the s bands, which pull its lower mark down to −13.7 eV, and can pull its centre too, which comes out at −3.49 eV, so neither is given as a value.", "The remaining notes are on the crystal's structure and ground state.", "The crystal's relaxation moved far from the starting structure."]}, "run_times": {"this_property": ["Our DFT code, r²SCAN+rVV10 single point with density of states (10 atoms, 4×4×4 k-mesh, 648-point k-mesh for the density of states): 62 s on 16 vCPUs (AMD EPYC)."]}}